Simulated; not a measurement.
{"formula": "KTl(HF2)2", "space_group": "I422", "property": "band gap under pressure", "method": {"name": "r²SCAN, from cells of slightly less and more volume with the shape and atoms relaxed, at 0 K", "program": "dft", "known_error": "In our tests of r²SCAN on nine mostly stiff crystals without moments, the gap's dE/d ln V was on average 1.0 eV from the measured one and its dE/dP 7 meV per GPa, though a soft crystal's error per GPa can be many times that."}, "notes": ["The slopes leave out spin–orbit coupling, which can change them.", "The remaining notes are on the crystal's structure and ground state.", "Without spin–orbit coupling, the gap in r²SCAN of a halide of Tl or Pb is typically about 10% too narrow.", "With spin–orbit coupling a gap in r²SCAN is usually too narrow, so it needn't be nearer the real one than the gap without."], "structure": {"cell": {"a": 5.72, "c": 7.056}, "sites": [["K", "2a", 0, 0, 0], ["Tl", "2b", 0, 0, 0.5], ["H", "4d", 0, 0.5, 0.25], ["F", "8j", 0.3592, 0.8592, 0.25]], "relaxed_in": "r²SCAN", "starting_structure": "a calculated one from the Open Quantum Materials Database"}, "values": {"gap_slope_with_pressure_meV_per_GPa": -87.6, "gap_slope_with_log_volume_eV": 2.8, "least_direct_gap_slope_with_log_volume_eV": 1.49, "hydrostatic_bulk_modulus_GPa": 32.0}, "ground_state": {"method": "r²SCAN", "program": "dft", "energy_above_hull_meV_per_atom": 7, "band_gap_eV": 5.0, "band_gap_with_spin_orbit_eV": 4.7, "magnetic_order": "none"}, "notes_on_the_results": {"notes": ["With 2% less and more volume (steps of 0.02 in ln V), and the shape and atoms relaxed, the pressure changes by +0.68 and −0.60 GPa, which is a bulk modulus of 32.0 GPa. Each 1% of volume changes a by 0.34% and c by 0.32%.", "The r²SCAN gap changes by −57 meV when squeezed and by +55 meV when stretched, so dE/d ln V is 2.80 eV and dE/dP is −87.6 meV per GPa.", "The least direct gap changes by −30 meV when squeezed and by +29 meV when stretched, so its dE/d ln V is 1.49 eV and its dE/dP is −46.6 meV per GPa."]}, "run_times": {"this_property": ["r²SCAN relaxation in a fixed cell, 5 runs (8 atoms, 7×7×7 k-mesh): from 9 s (1 step) to 27 s (3 steps) on 4 vCPUs, summing to 81 s.", "r²SCAN single point with band energies, 3 runs (8 atoms, 72 k-points): from 9 s (bands at 39 k-points) to 9 s (bands at 31 k-points) on 4 vCPUs (Intel Xeon), summing to 27 s.", "Together these used 7.2 vCPU-minutes."]}}